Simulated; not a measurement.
{"formula": "MnTe", "space_group": "P6_3/mmc", "property": "relaxed structure and formation energy", "method": {"name": "r²SCAN+rVV10", "program": "dft", "known_error": "On compounds with a large volume per atom in our tests, it missed measured formation enthalpies by 0.06 eV per atom and volumes by 1.7% on average. Its competing phases and elements may have used any of our builds. Put on one zero, their energies agreed within 0.13 meV per atom in nine of ten, but about one magnetic run in fifty ended in another state."}, "notes": ["The values with spin–orbit coupling rest on a further run, with no atom moved and the spins started along c. All the others leave it out.", "The hull is built from a list of measured and predicted phases of these elements, in the same method. Most of those were relaxed by a learned potential and then loosely by DFT, which in a few left the potential's cell as it was.", "In our tests the cohesive energies of 22 transition metals missed by 0.4 eV per atom on average, and a compound carries its elements' errors in proportion.", "The formation energy is relative to antiferromagnetic δ-Mn (lower in r²SCAN+rVV10 than its usual form) and trigonal Te.", "A real form can lie above another if it is made at high pressure or temperature. DFT can also misrank two forms, as r²SCAN puts rutile above anatase, and hcp Co above bcc.", "Without a U, the gap in r²SCAN+rVV10 of a compound with moments on an open d shell can be several times too narrow.", "With spin–orbit coupling a gap in r²SCAN+rVV10 is usually too narrow, so it needn't be nearer the real one than the gap without.", "r²SCAN+rVV10 can choose the wrong magnetic order, or give one to a crystal that really has none."], "values": {"formation_energy_eV_per_atom": -0.556, "energy_above_hull_meV_per_atom": 12, "cohesive_energy_eV_per_atom": 3.54, "band_gap_eV": 0.74, "gap_is_direct": false, "least_direct_gap_eV": 1.28, "density_g_per_cm3": 6.31, "volume_Å3_per_atom": 24.03, "magnetic_order": "antiferromagnetic", "kind_of_order_is_decided_in_this_method": true, "net_moment_μB_per_formula_unit": 0.0, "formation_energy_with_spin_orbit_eV_per_atom": -0.546, "band_gap_with_spin_orbit_eV": 0.48, "dimensions_of_bonding": 3, "is_polar": false, "nearest_neighbours_Å": {"Mn–Te": 2.89}, "neighbours": {"Mn": "6 Te at 2.89 Å and 2 Mn at 3.29 Å [MnTe₆ octahedron]", "Te": "6 Mn at 2.89 Å"}, "lowest_mixture_of_other_formulas": [{"formula": "Mn5Te4", "space_group": "I4/m", "share_of_atoms": 0.562, "formation_energy_eV_per_atom": -0.4, "structure_is_by_analogy": true}, {"formula": "Mn3Te4", "space_group": "C2/m", "share_of_atoms": 0.438, "formation_energy_eV_per_atom": -0.476, "structure_is_by_analogy": true}], "energy_above_that_mixture_meV_per_atom": -122}, "measured": ["Measured at an unlisted temperature: a = 4.150 Å and c = 6.760 Å (Noor, Journal of Applied Physics 61, 3549, 1987; COD 1537607). The relaxed volume is 4.7% smaller.", "The measured enthalpy of formation is −0.563 eV per atom, at 298 K, from electromotive forces at 300–450 K, taken here to be of the form with space group P6_3/mmc (Orujlu et al., Condensed Matter and Interphases, 2021).", "The measured band gap is about 1.3 eV, an indirect gap, at liquid-helium temperature, on a bulk sample, taken here to be of the form with space group P6_3/mmc (quoted by Dzian et al., arXiv:2502.18933, 2025).", "Another published value of the band gap is 1.46 ± 0.1 eV, an indirect gap, at 300 K, by optical absorption, on films, taken here to be of the form with space group P6_3/mmc (Kriegner et al., Nature Communications, 2016).", "The measured magnetic order is antiferromagnetic, with ferromagnetic planes stacked antiferromagnetically along c (quoted by Kriegner et al., Nature Communications, 2016).", "The measured ordered moment of its Mn atoms is 4.62 μB, at 2 K, by neutron diffraction, on a single crystal (Pan et al., arXiv:2610.13444, 2026).", "The measured Néel temperature is 306.8 K, by neutron diffraction, on a single crystal (Pan et al., arXiv:2610.13444, 2026).", "The measured direction of the moments is in the basal plane, by neutron diffraction (quoted by Kriegner et al., Nature Communications, 2016).", "The measured Weiss temperature is −585 K, from the magnetic susceptibility (quoted by Alaei et al., arXiv:2411.11985, 2024).", "The measured standard entropy is 46.85 J/(K·mol of atoms) (quoted by Orujlu et al., Condensed Matter and Interphases, 2021).", "A measured enthalpy of formation is usually for about 298 K, and from the elements in their standard states. It includes zero-point motion and the heat that the compound and its elements take up from 0 K, which a calculated formation energy leaves out.", "A measured gap includes the effects of vibrations and of spin–orbit coupling, which usually narrow it, and an optical one is lower again by the exciton's binding. Where the gap is indirect, a value that isn't said to be direct or indirect may be the lowest direct gap.", "A real order can be non-collinear, or repeat over a longer distance than any of the few arrangements that are calculated.", "An ordered moment that is measured by neutrons includes the orbital part, and in an antiferromagnet is lowered by zero-point fluctuations of the spins, while a calculated one is the spin within a sphere.", "Measured: band gap 1.27 eV.", "Measured: cohesive energy 585 kJ/mol, or 3.03 eV per atom (heats of formation).", "Measured: cohesive energy 585 kJ/mol (heats of formation).", "Measured: density 6 g/cm³ (hexagonal, 298 K).", "Measured: formation enthalpy -111.3 kJ/mol, or -0.5768 eV/atom (powder, 298 K, calorimetry).", "Measured: formation enthalpy -111.3 kJ/mol (powder, 298 K, calorimetry).", "Measured: formation enthalpy -108.7 kJ/mol (298 K).", "Measured: optical gap 1.35 eV (hexagonal, 80 K, optical absorption).", "Measured: smallest direct gap 1.3 eV (NiAs type, approximate).", "Measured: volume 26.62 Å³/atom (diffraction).", "Measured: volume 25.70 Å³/atom (300 K, diffraction).", "Measured: volume 25.20 Å³/atom (diffraction)."], "structure": {"cell": {"a": 4.108, "c": 6.576}, "sites": [["Mn", "2a", 0, 0, 0], ["Te", "2c", "1/3", "2/3", 0.25]], "relaxed_in": "r²SCAN+rVV10", "before_relaxation": {"source": "a measured one from the Crystallography Open Database", "space_group": "P6_3/mmc", "cell": {"a": 4.15, "c": 6.76}, "sites": [["Mn", "2a", 0, 0, 0], ["Te", "2c", "1/3", "2/3", 0.25]]}}, "notes_on_the_results": {"notes": ["DFT reaches this structure both by itself and after a learned potential has taken the relaxation's first steps. No distortion of lower symmetry was looked for, except any that an order of spins or orbitals brings, so the crystal may be unstable against one.", "Through its 6 Te, Mn shares faces with 2 Mn, edges with 6 Mn, and corners with 12 Mn (Mn–Te–Mn 131°).", "The crystal lies 12 meV per atom above another structure of this formula, one from our own calculations in space group P4/nmm. That structure has a formation energy of −0.568 eV per atom and 29.0 Å³ per atom, and is listed with 4 atoms in its primitive cell. On its own mesh of k-points, that structure's gap is 1.4 eV in r²SCAN+rVV10 (a full calculation may find another magnetic order, and a gap that differs by about 1 eV).", "The relaxed crystal is itself among the listed phases, and the Materials Project or the COD lists a sample in its space group.", "This formula's usual form at room temperature is the crystal's own structure, though that isn't the lowest in this calculation.", "The band gap is indirect, from A to a point near k = (0.49, 0, 0.4). The least direct gap lies at A. Here k is in the reciprocal axes of the conventional cell."]}, "run_times": {"relaxation_and_ground_state": ["r²SCAN+rVV10 single point, 9 runs (spin-polarised): from 7 s (4 atoms, 144 k-points) to 25 s (8 atoms, 300 k-points, light settings) on 4 vCPUs, summing to 2.1 min.", "r²SCAN+rVV10 relaxation, 4 runs (4 atoms, spin-polarised): from 6 s (196 k-points, 4 steps) to 23 s (567 k-points, 8 steps) on 4 vCPUs, summing to 59 s.", "r²SCAN+rVV10 relaxation (4 atoms, 2,560 k-points, spin-polarised, 5 steps): 11 s on 16 vCPUs (AMD EPYC).", "r²SCAN+rVV10 single point with band energies, 5 runs (4 atoms, spin-polarised): from 10 s (486 k-points, bands at 24 k-points) to 29 s (486 k-points, bands at 175 k-points) on 4 vCPUs, summing to 75 s.", "r²SCAN+rVV10+SOC single point with band energies, 2 runs (4 atoms, 144 k-points): 55 s (with a search for the band edges over many further k-points) and 1.7 min (bands at 16 k-points) on 4 vCPUs.", "Together these used 31 vCPU-minutes."]}}